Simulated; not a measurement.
{"subject": "4H-SiC with Be on 1.56% of the C sites (7.6×10²⁰ cm⁻³)", "series": ["Dopants on 1.56% of the C sites of 4H-SiC (7.6×10²⁰ cm⁻³)", "Be on C in 4H-SiC"], "host": {"name": "4H-SiC", "space_group": "P6_3mc", "conventional_vectors_ang": {"a": [1.539, -2.665, 0.0], "b": [-3.078, 0.0, 0.0], "c": [0.0, 0.0, -10.077]}, "about": "Its lattice was relaxed beforehand in our DFT code, with r²SCAN.", "conduction_edge_at": "M", "valence_edge_at": "Γ"}, "cell": {"about": "One neutral dopant in a periodic cell with the undoped lattice, so the dopants form an ordered array, all of them substitutional, with no pairs, clusters or compensating defects. It doesn't show whether so much can be dissolved, or how much of it would be active in a real sample. In particular, one neutral dopant can't form a negative DX centre by taking another's electron.", "formula": "Si64C63Be", "nearest_dopants_apart_ang": 10.1, "vectors_ang": [[0.0, 0.0, 10.077], [12.311, 0.0, 0.0], [-6.156, 10.662, 0.0]]}, "structure": {"method": "r²SCAN in VASP 6.6.1 (our patched build), on a k-mesh of 3×3×3, through Γ, with our own optimiser. PBEsol first relaxed 12 starts with no symmetry in a cell of 72 atoms: the dopant on each of the 2 distinct sites, and on the best one or two, with its neighbours moved out or in, with a bond broken in either of two ways, and shaken. r²SCAN then relaxed the lowest few there, each with the symmetry that it nearly had, and the best once more with no symmetry and a bond stretched. The lowest, and up to three others that might be lower at this concentration, were then relaxed in this cell. A form with less symmetry is taken only if it's lower by about 0.03 eV. In r²SCAN, a dopant whose valence differs from the replaced atom's began with a moment, and unless one is given lost it, or was lower without it. A hybrid's own relaxation, which wasn't run, might trap a carrier that this leaves free.", "site": "C 2a, beside 4 Si (quasi-cubic)", "point_group": "3m", "keeps_the_site's_symmetry": true, "dopant's_move_ang": 0.07, "bonds_ang": ["Si 1.978", "Si 2.060", "Si 2.060", "Si 2.060"], "moment_bohr_magnetons": 2.0, "the_replaced_atom's_bonds_ang": ["Si 1.886", "Si 1.886", "Si 1.886", "Si 1.889"], "atoms_near_the_dopant_ang": ["Be 0.000 0.000 0.000", "Si 0.000 0.000 -1.978", "Si -1.651 -0.953 0.781", "Si 1.651 -0.953 0.781", "Si 0.000 1.906 0.781", "C 0.000 -1.814 -2.513", "C -1.570 0.907 -2.513", "C 1.570 0.907 -2.513", "C -1.556 2.685 0.066", "C 1.547 -2.690 0.066", "C 3.103 0.005 0.066", "C 1.556 2.685 0.066", "C -3.103 0.005 0.066", "C -1.547 -2.690 0.066", "Si 0.000 0.000 3.198", "C -1.570 -0.906 2.643", "C 1.570 -0.906 2.643", "C 0.000 1.813 2.643", "Si -1.537 2.657 -1.832", "Si 1.532 -2.660 -1.832", "Si 3.070 0.003 -1.832", "Si 1.537 2.657 -1.832", "Si -3.070 0.003 -1.832", "Si -1.532 -2.660 -1.832", "Si -3.081 1.779 0.706", "Si 0.000 -3.557 0.706", "Si 3.081 1.779 0.706"], "other_forms": [{"energy_over_it_eV": 0.02, "site": "C 2b, beside 4 Si (hexagonal)", "point_group": "3m", "keeps_the_site's_symmetry": true, "dopant's_move_ang": 0.07, "bonds_ang": ["Si 1.990", "Si 2.061", "Si 2.061", "Si 2.061"], "moment_bohr_magnetons": 2.0}], "notes": ["Another site or form lies close, and the other methods might prefer it."]}, "lattice_strain": {"method": "r²SCAN in VASP 6.6.1 (our patched build): the doped cell's stress, less the undoped cell's and corrected for the plane waves' cutoff and the forces left on its atoms, over the host's stiffness. This is the strain that would free the cell, to first order, averaged over the dopant's orientations. It includes the free carriers' own effect. The bands below are at the undoped lattice, and the gap's further change is the undoped host's under this strain, in r²SCAN.", "known_error": "Against measured lattices, for 17 dopants in Si, Ge, diamond, GaAs, GaSb and two oxides, the median error in the strain over the dopants' density was 0.25 Å³, or 9%, with every sign right, which passed our check. In those oxides, Nb's in SrTiO₃ was 1% too large, and Sn's in In₂O₃ 37% too small. It has no layered host.", "mean_linear_strain_percent": 0.237, "by_axis_percent": {"across c": 0.154, "along c": 0.404}, "linear_strain_over_the_dopants'_density_ang3": 3.14, "gap's_further_change_eV": -0.019}, "bands": {"method": "Each method is a self-consistent run in VASP 6.6.1 (our patched build) on the structure above, with a Gaussian smearing of 0.08 eV and no spin–orbit coupling. Our own script unfolds its orbitals by projecting them on the host's Bloch states. A doped cell's band edge is where most of the weight of the host's edge state has gone, so the dopant's own states may lie in the gap beyond it. Where the dopant splits degenerate states, an edge or valley is the mean of those that fold onto one k-point of the cell. Changes are from the same cell with no dopant, and an edge's own shift is against the mean potential at the cores of the host's atoms beyond the dopant's neighbours. A share on an atom is that of the weight within all the atoms' spheres. Carriers count as free where over half of their orbital (or 35%, if that gives a whole number of them) lies on the host's few states nearest the edge, or nearly all on its nearest dozen, and the edge itself holds some. Two filled orbitals that share one such state evenly count as one. The plane waves reach 430 eV, with the PAW files Be_GW, C_GW and Si_GW. Levels are from the doped cell's valence edge, and their ranges are over the k-points that were run. The dopant's own are the states with over a quarter of their weight on it, within the energies that were looked at. For these levels, an edge that isn't well defined is taken as the undoped cell's, aligned by the potential at the cores, or, in a cell with no free carriers or partly filled band, as its lowest empty level, if that is higher.", "known_error": "Which of a dopant's carriers are bound, and its own levels, weren't checked against measurements, and one dopant in a cell can't be a mixture of charge states. Mo on 6.25% of In₂O₃'s In sites has no free electrons here in HSE06, though measured Mo-doped films have 2 to 5×10²⁰ cm⁻³. In our tests on F in ZnO and Al in Si, a cutoff of 620 eV with finer grids moved the meta-GGAs' change of gap, Fermi level and mass by at most 1%. For Al in 54 atoms of Si, a finer k-mesh moved HSE06's by 3%, 1% and under 1%. The array's shape matters. For 147 dopants in two shapes of cell, scaled to one concentration, r²SCAN's change of gap differed by a median of 0.012 eV (28% of it), and for one in ten by over 0.04 eV, or more than its own size.", "HSE06, a screened hybrid": {"k_mesh": "2×2×2, shifted off Γ", "spin": "It was started with a moment, and the array's moments are all parallel. An edge's level is the two spins' mean.", "outcome": "It gives no free carriers.", "moment_bohr_magnetons": {"cell": 2.0, "in_the_dopant's_sphere": 0.4, "in_its_neighbours'": 0.41}, "undoped_gap_eV": 3.136, "conduction_edge": {"shift_eV": 0.065, "weight_kept_percent": 97, "on_the_dopant_percent": 0.7, "split_in_the_minority_spin_between": [{"shift_eV": 0.014, "weight_percent": 59}, {"shift_eV": 0.185, "weight_percent": 33}], "minority_spin_over_majority_eV": 0.026}, "valence_edge": {"note": "It isn't well defined, since the dopant spreads its weight over levels that lie well apart.", "split_in_the_majority_spin_between": [{"shift_eV": -0.136, "weight_percent": 71}, {"shift_eV": 0.622, "weight_percent": 26}]}, "gap_between_the_cell's_filled_and_empty_bands_at_the_k_points_run_eV": 0.775, "valence_band_at_the_level_that_one_hole_for_each_dopant_would_reach": {"slope_over_the_undoped_band's": 0.94, "at_each_pair_of_k_points": [0.97, 0.93], "with_only_the_seven_nearest_put_down_to_the_array": 0.93, "with_the_array's_own_slowing": 0.77, "weight_kept_percent": 77, "on_the_dopant_percent": 0.6, "mostly_in_its_shell": "p", "on_the_replaced_atom_when_undoped_percent": 1.1}, "impurity_bands_in_the_gap": [{"spin": "majority", "range_at_its_few_k_points_eV": [0.13, 0.62], "on_the_dopant_percent": 25, "on_its_neighbours_percent": 27, "can_hold_electrons": 1}, {"spin": "majority", "range_at_its_few_k_points_eV": [0.52, 0.75], "on_the_dopant_percent": 23, "on_its_neighbours_percent": 25, "can_hold_electrons": 2}, {"spin": "minority", "range_at_its_few_k_points_eV": [0.79, 0.96], "on_the_dopant_percent": 28, "on_its_neighbours_percent": 29, "can_hold_electrons": 1}, {"spin": "minority", "range_at_its_few_k_points_eV": [1.73, 2.18], "on_the_dopant_percent": 26, "on_its_neighbours_percent": 33, "can_hold_electrons": 2}], "dopant's_own_levels": [{"shell": "p", "spin": "majority", "range_at_its_few_k_points_eV": [0.58, 0.61], "on_the_dopant_percent": 27}, {"shell": "p", "spin": "minority", "range_at_its_few_k_points_eV": [0.79, 0.83], "on_the_dopant_percent": 28}, {"shell": "p", "spin": "minority", "range_at_its_few_k_points_eV": [2.07, 2.18], "on_the_dopant_percent": 25}], "energies_looked_at_eV": [-1.3, 6.7], "notes": ["Its k-mesh is too coarse to give a wide band's mean level or filling, and may part one such band into several entries."]}, "r²SCAN, a meta-GGA": {"k_mesh": "4×4×4, shifted off Γ", "spin": "It was started with a moment, and the array's moments are all parallel. An edge's level is the two spins' mean.", "outcome": "It gives no free carriers.", "moment_bohr_magnetons": {"cell": 2.0, "in_the_dopant's_sphere": 0.39, "in_its_neighbours'": 0.39}, "undoped_gap_eV": 2.605, "conduction_edge": {"shift_eV": 0.067, "weight_kept_percent": 97, "on_the_dopant_percent": 0.7, "split_in_the_minority_spin_between": [{"shift_eV": 0.018, "weight_percent": 60}, {"shift_eV": 0.173, "weight_percent": 31}], "minority_spin_over_majority_eV": 0.028}, "valence_edge": {"note": "It isn't well defined, since the dopant spreads its weight over levels that lie well apart.", "split_in_the_majority_spin_between": [{"shift_eV": -0.131, "weight_percent": 71}, {"shift_eV": 0.591, "weight_percent": 26}]}, "gap_between_the_cell's_filled_and_empty_bands_at_the_k_points_run_eV": 0.319, "valence_band_at_the_level_that_one_hole_for_each_dopant_would_reach": {"slope_over_the_undoped_band's": 0.94, "at_each_pair_of_k_points": [0.97, 0.93], "with_only_the_seven_nearest_put_down_to_the_array": 0.93, "with_the_array's_own_slowing": 0.77, "weight_kept_percent": 76, "on_the_dopant_percent": 0.6, "mostly_in_its_shell": "p", "on_the_replaced_atom_when_undoped_percent": 1.1}, "impurity_bands_in_the_gap": [{"spin": "majority", "mean_eV": 0.46, "range_eV": [0.11, 0.76], "filled_percent": 100, "on_the_dopant_percent": 24, "on_its_neighbours_percent": 25, "can_hold_electrons": 3}, {"spin": "minority", "mean_eV": 0.77, "range_eV": [0.66, 0.91], "filled_percent": 100, "on_the_dopant_percent": 28, "on_its_neighbours_percent": 29, "can_hold_electrons": 1}, {"spin": "minority", "mean_eV": 1.46, "range_eV": [1.22, 1.66], "filled_percent": 0, "on_the_dopant_percent": 24, "on_its_neighbours_percent": 33, "can_hold_electrons": 2}], "dopant's_own_levels": [{"shell": "p", "lies": "in the gap", "spin": "majority", "mean_eV": 0.62, "range_eV": [0.51, 0.73], "filled_percent": 100, "on_the_dopant_percent": 27}, {"shell": "p", "lies": "in the gap", "spin": "minority", "mean_eV": 0.77, "range_eV": [0.66, 0.87], "filled_percent": 100, "on_the_dopant_percent": 28}], "energies_looked_at_eV": [-1.2, 6.2]}, "TASK, a meta-GGA made for band gaps": {"k_mesh": "4×4×4, shifted off Γ", "spin": "It was started with a moment, and the array's moments are all parallel. An edge's level is the two spins' mean.", "outcome": "It gives no free carriers.", "moment_bohr_magnetons": {"cell": 2.0, "in_the_dopant's_sphere": 0.41, "in_its_neighbours'": 0.41}, "undoped_gap_eV": 2.955, "conduction_edge": {"shift_eV": 0.068, "weight_kept_percent": 97, "on_the_dopant_percent": 0.7, "split_in_the_minority_spin_between": [{"shift_eV": 0.024, "weight_percent": 62}, {"shift_eV": 0.176, "weight_percent": 28}], "minority_spin_over_majority_eV": 0.034}, "valence_edge": {"note": "It isn't well defined, since the dopant spreads its weight over levels that lie well apart.", "split_in_the_majority_spin_between": [{"shift_eV": -0.134, "weight_percent": 72}, {"shift_eV": 0.664, "weight_percent": 25}]}, "gap_between_the_cell's_filled_and_empty_bands_at_the_k_points_run_eV": 0.335, "valence_band_at_the_level_that_one_hole_for_each_dopant_would_reach": {"slope_over_the_undoped_band's": 0.95, "at_each_pair_of_k_points": [0.97, 0.93], "with_only_the_seven_nearest_put_down_to_the_array": 0.94, "with_the_array's_own_slowing": 0.77, "weight_kept_percent": 77, "on_the_dopant_percent": 0.6, "mostly_in_its_shell": "p", "on_the_replaced_atom_when_undoped_percent": 1.1}, "impurity_bands_in_the_gap": [{"spin": "majority", "mean_eV": 0.5, "range_eV": [0.17, 0.75], "filled_percent": 100, "on_the_dopant_percent": 24, "on_its_neighbours_percent": 25, "can_hold_electrons": 3}, {"spin": "minority", "mean_eV": 0.94, "range_eV": [0.82, 1.09], "filled_percent": 100, "on_the_dopant_percent": 27, "on_its_neighbours_percent": 30, "can_hold_electrons": 1}, {"spin": "minority", "mean_eV": 1.66, "range_eV": [1.42, 1.86], "filled_percent": 0, "on_the_dopant_percent": 24, "on_its_neighbours_percent": 33, "can_hold_electrons": 2}], "dopant's_own_levels": [{"shell": "p", "lies": "in the gap", "spin": "majority", "mean_eV": 0.6, "range_eV": [0.48, 0.71], "filled_percent": 100, "on_the_dopant_percent": 27}, {"shell": "p", "lies": "in the gap", "spin": "minority", "mean_eV": 0.94, "range_eV": [0.82, 1.05], "filled_percent": 100, "on_the_dopant_percent": 27}], "energies_looked_at_eV": [-1.2, 6.5]}, "LAK, a meta-GGA made for gaps and bonding": {"k_mesh": "4×4×4, shifted off Γ", "spin": "It was started with a moment, and the array's moments are all parallel. An edge's level is the two spins' mean.", "outcome": "It gives no free carriers.", "moment_bohr_magnetons": {"cell": 2.0, "in_the_dopant's_sphere": 0.41, "in_its_neighbours'": 0.4}, "undoped_gap_eV": 3.008, "conduction_edge": {"shift_eV": 0.061, "weight_kept_percent": 97, "on_the_dopant_percent": 0.8, "split_in_the_minority_spin_between": [{"shift_eV": 0.016, "weight_percent": 60}, {"shift_eV": 0.161, "weight_percent": 31}], "minority_spin_over_majority_eV": 0.029}, "valence_edge": {"note": "It isn't well defined, since the dopant spreads its weight over levels that lie well apart.", "split_in_the_majority_spin_between": [{"shift_eV": -0.133, "weight_percent": 71}, {"shift_eV": 0.618, "weight_percent": 26}]}, "gap_between_the_cell's_filled_and_empty_bands_at_the_k_points_run_eV": 0.4, "valence_band_at_the_level_that_one_hole_for_each_dopant_would_reach": {"slope_over_the_undoped_band's": 0.94, "at_each_pair_of_k_points": [0.97, 0.92], "with_only_the_seven_nearest_put_down_to_the_array": 0.93, "with_the_array's_own_slowing": 0.77, "weight_kept_percent": 77, "on_the_dopant_percent": 0.6, "mostly_in_its_shell": "p", "on_the_replaced_atom_when_undoped_percent": 1.1}, "impurity_bands_in_the_gap": [{"spin": "majority", "mean_eV": 0.5, "range_eV": [0.15, 0.79], "filled_percent": 100, "on_the_dopant_percent": 24, "on_its_neighbours_percent": 26, "can_hold_electrons": 3}, {"spin": "minority", "mean_eV": 0.84, "range_eV": [0.73, 0.97], "filled_percent": 100, "on_the_dopant_percent": 28, "on_its_neighbours_percent": 30, "can_hold_electrons": 1}, {"spin": "minority", "mean_eV": 1.59, "range_eV": [1.37, 1.77], "filled_percent": 0, "on_the_dopant_percent": 26, "on_its_neighbours_percent": 34, "can_hold_electrons": 2}], "dopant's_own_levels": [{"shell": "p", "lies": "in the gap", "spin": "majority", "mean_eV": 0.66, "range_eV": [0.55, 0.76], "filled_percent": 100, "on_the_dopant_percent": 28}, {"shell": "p", "lies": "in the gap", "spin": "minority", "mean_eV": 0.84, "range_eV": [0.73, 0.93], "filled_percent": 100, "on_the_dopant_percent": 28}, {"shell": "p", "lies": "in the gap", "spin": "minority", "mean_eV": 1.59, "range_eV": [1.37, 1.77], "filled_percent": 0, "on_the_dopant_percent": 26}], "energies_looked_at_eV": [-1.2, 6.6]}, "agreement": "The methods agree on the number of free carriers."}, "run_times": ["PBEsol relaxation of a doped cell in VASP, 12 runs (72 atoms): 135 to 551 s each on 8 vCPUs (AMD EPYC, Intel Xeon).", "r²SCAN relaxation of a doped cell in VASP, 5 runs (72 to 128 atoms): 383 to 2,415 s each on 32 vCPUs (AMD EPYC).", "r²SCAN stress of the doped cell in VASP (128 atoms): 1,717 s on 32 vCPUs (Intel Xeon).", "r²SCAN stress of the undoped cell in VASP (128 atoms): 677 s on 32 vCPUs (AMD EPYC).", "r²SCAN bands of the doped cell in VASP (128 atoms): 1,786 s on 32 vCPUs (AMD EPYC).", "r²SCAN bands of the undoped cell in VASP (128 atoms): 928 s on 32 vCPUs (AMD EPYC).", "TASK bands of the doped cell in VASP (128 atoms): 1,441 s on 32 vCPUs (Intel Xeon).", "TASK bands of the undoped cell in VASP (128 atoms): 501 s on 32 vCPUs (Intel Xeon).", "LAK bands of the doped cell in VASP (128 atoms): 2,021 s on 32 vCPUs (AMD EPYC).", "LAK bands of the undoped cell in VASP (128 atoms): 839 s on 32 vCPUs (AMD EPYC).", "HSE06 bands of the doped cell in VASP (128 atoms): 11,570 s on 32 vCPUs (AMD EPYC).", "HSE06 bands of the undoped cell in VASP (128 atoms): 6,507 s on 32 vCPUs (AMD EPYC)."]}